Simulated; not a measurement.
{"formula": "K3TiF6", "space_group": "P-1", "property": "effective masses", "method": {"name": "r²SCAN+U without spin–orbit coupling or phonons, as the bare bands' conductivity masses, averaged over each edge's carriers at 300 K", "program": "The DFT code and BoltzTraP2 26.3.1"}, "notes": ["A carrier's mass is the harmonic mean over directions.", "The distance to the next band is the least at one k-point, among the states within 0.1 eV of the edge.", "A density-of-states mass is that of one band with both spins which would hold as many carriers.", "The moments are held in their order, which a real crystal may have lost at 300 K. Another order, even of nearly the same energy, can halve or double a heavy mass.", "Values are capped at 50 mₑ. A heavier mass is only rough, and the interpolation's noise can make it far too light.", "These masses can depend strongly on the U, and with the same U two codes differed by a quarter in one of our tests. Real carriers in such a crystal may hop as small polarons, which are left out.", "Coordinates of k are in the reciprocal axes of the conventional cell.", "The remaining notes are on the crystal's structure and ground state.", "In our tests on five chlorides and bromides, the gap in r²SCAN with a U was up to 1.5 eV too narrow. We have tested no fluoride, whose gap may be several eV too narrow.", "r²SCAN+U can choose the wrong magnetic order, or give one to a crystal that really has none.", "A U can give moments to a compound with one d electron that really has none, as it does the metal SrVO₃, and VO₂, whose ions really pair."], "caution": "Some of these results are doubtful; see the notes after them.", "values": {"electron_mass_mₑ": "over 50", "electron_masses_by_direction_mₑ": {"at 8° from [1−1−1]": "over 50", "at 19° from the normal to the bc plane": "over 50", "at 9° from [01−1]": "over 50"}, "electron_density_of_states_mass_mₑ": 23, "effective_density_of_conduction_states_at_300_K_per_cm3": 2.8e+21, "conduction_bottom_at": "zone-boundary point k = (0, 0.5, −0.5)", "distance_to_the_next_conduction_band_of_its_spin_eV": 0.0, "distance_to_the_conduction_bottom_of_the_other_spin_eV": 0.64, "hole_mass_mₑ": "over 50", "hole_masses_by_direction_mₑ": {"along [110]": 34, "along [101]": "over 50", "at 3° from [011]": "over 50"}, "hole_density_of_states_mass_mₑ": 22, "effective_density_of_valence_states_at_300_K_per_cm3": 2.7e+21, "valence_top_at": "zone-boundary point k = (0, 0.5, −0.5)", "distance_to_the_next_valence_band_of_its_spin_eV": "over 3", "distance_to_the_valence_top_of_the_other_spin_eV": "over 3"}, "structure": {"cell": {"a": 6.004, "b": 6.252, "c": 6.123, "alpha": 91.17, "beta": 117.56, "gamma": 119.03}, "sites": [["K", "1a", 0, 0, 0], ["K", "2i", 0.495, 0.2578, 0.7264], ["Ti", "1g", 0, 0.5, 0.5], ["F", "2i", 0.0437, 0.8009, 0.3683], ["F", "2i", 0.0722, 0.6807, 0.8112], ["F", "2i", 0.4453, 0.6572, 0.6806]], "relaxed_in": "r²SCAN+U (U = 1.4 eV on Ti)", "starting_structure": "a calculated one from the Open Quantum Materials Database"}, "ground_state": {"method": "r²SCAN+U", "program": "dft", "energy_above_hull_meV_per_atom": 15, "magnetic_order": "ferromagnetic", "kind_of_order_is_decided_in_this_method": false}, "notes_on_the_results": {"notes": ["Electrons, whose edge lies at the zone-boundary point k = (0, 0.5, −0.5): 53 mₑ at 8° from [1−1−1], 81 at 19° from the normal to the bc plane and 160 at 9° from [01−1], with a harmonic mean of 79. Their density-of-states mass, that of one band with both spins which would hold as many carriers as all their valleys do, is 23.2 mₑ. At the edge's own wavevector, the next band of its spin lies 0.07 eV higher. Among the states within 0.1 eV of the edge, that vertical distance falls to zero. The other spin's edge lies about 0.64 eV higher.", "Holes, whose edge lies at the zone-boundary point k = (0, 0.5, −0.5): 33.6 mₑ along [110], 200 along [101] and 5000 at 3° from [011], with a harmonic mean of 86. Their density-of-states mass, that of one band with both spins which would hold as many carriers as all their valleys do, is 22.5 mₑ. At the edge's own wavevector, the next band of its spin lies 4.77 eV lower. Among the states within 0.1 eV of the edge, that vertical distance falls to about 4.62 eV. The other spin's edge lies about 4.61 eV lower.", "The remaining notes are on the crystal's structure and ground state.", "The crystal lies 15 meV per atom above another structure of this formula, one built by analogy with a form of K₃TiCl₆, in space group P2_1/c.", "The magnetic order is undecided, since the lowest states are too close to rank with confidence."], "on_the_method": {"known_error": "We have no test on magnets or on bands as narrow as its electrons' and holes', whose masses depend strongly on the functional and the U, and whose real carriers often hop as small polarons."}}, "run_times": {"this_property": ["r²SCAN+U single point with band energies, 4 runs (10 atoms, 210 k-points, spin-polarised): from 11 s (bands at 36 k-points) to 25 s (bands at 320 k-points) on 16 vCPUs (AMD EPYC), summing to 80 s.", "BoltzTraP2, band interpolation and Boltzmann transport (10 atoms, 3 bands, 172 irreducible k-points): 4 s on 4 vCPUs (AMD EPYC).", "Together these used 22 vCPU-minutes."]}}